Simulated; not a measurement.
{"formula": "AsTe", "space_group": "P-1", "property": "plasma frequency and Fermi velocity", "method": {"name": "r²SCAN+rVV10", "program": "The DFT code and BoltzTraP2 26.3.1", "known_error": "In our tests on 28 metals, its plasma frequencies missed the measured ones by 13% in the median and were mostly too high, most of all in the magnets Fe and FeSn, at 1.7 and 2.6 times the measured."}, "caution": "Some of these results are doubtful; see the notes after them.", "values": {"plasma_frequency_eV": null, "rms_fermi_velocity_1e5_m_per_s": null, "resistivity_times_mean_free_path_1e-16_ohm_m2": null}, "structure": {"cell": {"a": 4.704, "b": 4.575, "c": 6.031, "alpha": 90.27, "beta": 77.63, "gamma": 80.3}, "sites": [["As", "2i", 0.1588, 0.1824, 0.4236], ["Te", "2i", 0.382, 0.2123, 0.7872]], "relaxed_in": "r²SCAN+rVV10", "starting_structure": "a calculated one from the Alexandria database"}, "ground_state": {"method": "r²SCAN+rVV10", "program": "dft", "energy_above_hull_meV_per_atom": 85, "magnetic_order": "none"}, "notes_on_the_results": {"notes": ["BoltzTraP2 interpolated the bands from 14654 irreducible k-points. The sums over the Fermi surface are at 300 K, without spin–orbit coupling. The plasma frequency is Drude's, unscreened. All electrons are taken to have one mean free path λ, which isn't calculated. Correlations that make electrons heavier are left out. The figures below failed a check, so they are only a guide, and aren't given as values.", "The plasma frequency is 0.42 eV at 21° from [11−1], 0.33 at 8° from [1−10] and 0.22 at 16° from [011], with a root mean square of 0.34. The root-mean-square velocity is 3.04 × 10⁵ m/s. On their own k-mesh, these sums have 0.014 states per eV and atom at the Fermi level.", "The resistivity times λ is 957 × 10⁻¹⁶ Ω m² at 20° from [110], 1700 at 17° from [1−10] and 2600 at 16° from [011], with a harmonic mean of 1500. A product of over 999 isn't given as a value, since it is only rough, and the k-mesh's noise can make it far too low.", "With under 0.02 states per eV and atom at the Fermi level the sums are unsure, since the k-meshes may miss or misjudge such small pockets of carriers.", "The remaining notes are on the crystal's structure and ground state.", "Another structure of this formula, one built by analogy with a form of SbTe, in space group P-3m1, whose strongest bonds, judged by their lengths, form layers, lies 48 meV per atom below the crystal.", "The ground state's bands, in r²SCAN+rVV10, touch or overlap only slightly, and that functional can close a real gap."]}, "run_times": {"this_property": ["r²SCAN+rVV10 single point with band energies, 13 runs (4 atoms, 196 k-points): from 6 s (bands at 320 k-points) to 32 s (bands at 3,452 k-points) on 16 vCPUs (AMD EPYC), summing to 4.0 min.", "BoltzTraP2, band interpolation and Boltzmann transport, 3 runs (4 atoms, 2 bands): from 3 s (304 irreducible k-points) to 30 s (2,404 irreducible k-points) on 4 vCPUs (AMD EPYC), summing to 38 s.", "BoltzTraP2, band interpolation and Boltzmann transport, 2 runs (4 atoms, 2 bands): 1.7 min (6,903 irreducible k-points) and 11 min (14,654 irreducible k-points) on 32 vCPUs (AMD EPYC).", "Together these used 7.9 vCPU-hours."]}}